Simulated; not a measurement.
{"formula": "Ca3WO6", "space_group": "P2_1/c", "property": "point defect", "of": {"defect": "interstitial O"}, "method": {"name": "r²SCAN supercell at one k-point, searched from several starting structures in PBEsol, corrected for its size, and set against HSE06's band edges, with the energies of the states that are stable or nearly so from a larger supercell of 200 atoms", "program": "VASP 6.6.1, with our DFT code for the band edges and the permittivity, and pydefect 0.10.1 for the correction", "known_error": "This sort of defect wasn't checked systematically, but donors' levels deeper than 0.1 eV were 0.4 eV from measured ones on average, and anion vacancies' 0.6 eV; formation energies were 0.5 eV off for Schottky and Frenkel pairs, nearly all in halides, and a like calculation of neutral oxygen vacancies was 0.8 eV off; those tests had no larger supercell."}, "notes": ["Charges from +2 to −2 were calculated, in a supercell of 80 atoms whose images lie 11.1 Å apart. There, at one mean-value k-point, away from Γ, VASP relaxed 52 defect structures with PBEsol, and then, with r²SCAN, the best at each charge that the defect held. A relaxation stops, often at its first step in the second functional, once it is predicted to gain under 4 meV more in the first or 8 meV in the second, and that gain is counted. One that runs out of steps may have up to 50 meV left. The size correction (after Kumagai and Oba) uses a static permittivity of 19 to 33 by axis.", "The remaining notes are on the crystal's structure and ground state.", "A real form can lie above another if it is made at high pressure or temperature. DFT can also misrank two forms, as r²SCAN puts rutile above anatase, and hcp Co above bcc.", "In a wide-gap oxide of Ti, V, Nb, Ta, Mo or W, the gap in r²SCAN is typically 0 to 15% below the measured edge of absorption, by our tests."], "caution": "Some of these results are doubtful; see the notes after them.", "values": {"host_band_gap_eV": 4.68, "stable_charges": [2, 1, 0, -2], "further_charges_may_be_stable": true, "transition_levels": [{"charges": "+2/+1", "above_valence_band_eV": 0.86, "below_conduction_band_eV": 3.82}, {"charges": "+1/0", "above_valence_band_eV": 1.29, "below_conduction_band_eV": 3.39}, {"charges": "0/-2", "above_valence_band_eV": 2.93, "below_conduction_band_eV": 1.75}], "formation_energy_with_fermi_level_at_valence_band_top_eV": {"+2": -0.12, "+1": 0.74, "0": 2.03, "-1": 5.01, "-2": 7.9}, "formation_energy_with_fermi_level_in_mid_gap_eV": 2.03, "growth_for_these_energies": {"favours_the_defect": "most", "chemical_potentials_from_elements_at_0_K_eV": {"O": -1.1}, "in_equilibrium_with": ["O₂ gas at 1000 K and 1 bar"]}, "opposite_growth": {"chemical_potentials_from_elements_at_0_K_eV": {"O": -3.76}, "in_equilibrium_with": ["elemental W", "solid CaO from the Materials Project"], "adds_to_formation_energy_eV": 2.66}, "unpaired_electrons": {"+2": 0, "+1": 1, "0": 0, "-2": 0}, "capture_of_a_carrier": {"charge_before": -2, "captures": "hole", "zero_phonon_line_eV": 2.88, "relaxation_energy_eV": 1.24, "mean_phonon_energy_meV": null, "huang_rhys_factor": null, "classical_barrier_to_nonradiative_capture_eV": null, "emission_peak_if_radiative_eV": 1.65, "emission_width_at_300_K_eV": 0.66}}, "structure": {"cell": {"a": 5.527, "b": 5.814, "c": 9.693, "beta": 124.47}, "sites": [["Ca", "2a", 0, 0, 0], ["Ca", "4e", 0.2265, 0.0586, 0.7431], ["W", "2d", 0.5, 0, 0.5], ["O", "4e", 0.1658, 0.1755, 0.4496], ["O", "4e", 0.2609, 0.7251, 0.4279], ["O", "4e", 0.3912, 0.0545, 0.2753]], "relaxed_in": "r²SCAN", "starting_structure": "a measured one from the Crystallography Open Database"}, "ground_state": {"method": "r²SCAN", "program": "our DFT code", "energy_above_hull_meV_per_atom": 8, "magnetic_order": "none"}, "notes_on_the_results": {"notes": ["Aligned by the mean electrostatic potential, HSE06's valence-band top lies 0.73 eV below r²SCAN's, and its conduction-band bottom 0.42 eV above r²SCAN's, whose gap is 3.53 eV with the supercell's settings. These values leave out spin–orbit coupling, which narrows the ground state's gap by 0.07 eV. Unless it is said below, a deep level stays put while those edges move, so its depth changes by that edge's shift.", "With r²SCAN, VASP also relaxed the states that are stable or nearly so in a larger supercell, of 200 atoms whose images lie 14.8 Å apart, and corrected them likewise. That changed their energies by +0.02 eV at +2, −0.06 eV at +1, −0.05 eV at 0, −0.04 eV at −1, −0.05 eV at −1 with the hole trapped and −0.06 eV at −2. The results include those changes, while the structures, the relaxation that follows a capture and any other state's energy are the first cell's. Counting from the valence-band top, the first cell alone gave (+2/+1) at 0.95 eV; (+1/0) at 1.27 eV; (0/−2) at 2.94 eV.", "The level (0/−2) takes more than one electron at once, but there the charge −1 lies 0.05 eV higher, so near that a negative U isn't shown.", "At a charge of −2, it has 1 W at 1.98 Å, 3 Ca at 2.20 to 2.34 Å and 2 O at 2.26 to 2.33 Å, and 2 O atoms have moved 0.6 to 0.7 Å away from it. At a charge of 0, it has 1 O at 1.48 Å. At a charge of +1, with one unpaired electron and 66% of the atoms' spin on two O, it has 1 O at 1.40 Å. At a charge of +2, it has 2 O at 1.47 Å, and one O atom has moved 0.7 Å towards it.", "From its element at 0 K, whatever else that would form, it costs 1.10 eV less.", "At a charge of −2 the defect can capture a hole from the valence-band top, which frees 2.88 eV. The atoms then rearrange, by 12.4 amu^½ Å in mass-weighted distance, and give 1.24 eV to phonons, so the emission peaks at 1.65 eV. Of that relaxation, 0.39 eV is the correction for the cell's size, mostly for the ions' polarisation beyond it. The motion and its forces are only those within the cell. An atom moves by 1.5 Å or more, so that distance is too long if a like site lies nearer. By the forces that set off that motion, the phonons' mean energy is 44 meV, and so the Huang–Rhys factor is 28. That makes the band 0.55 eV wide at half its height in the cold, and 0.66 eV at 300 K. The two states' parabolas cross 0.55 eV up, which is the classical barrier to capture without light. Any error in HSE06's gap passes into these energies. This capture is at the level (−1/−2), 2.88 eV above the valence-band top and 1.80 eV below the conduction-band bottom. That isn't among the levels above, since the state at a charge of −1 misses being stable by 0.05 eV where it comes nearest. In that state, with one unpaired electron and 83% of the atoms' spin on three O, it has 1 W at 1.98 Å, 2 O at 2.13 to 2.23 Å and 3 Ca at 2.26 to 2.43 Å, and one O atom has moved 1.0 Å away from it. One pair of parabolas doesn't describe so long a move, so the phonons' energy, the Huang–Rhys factor and the barrier can't be trusted. The hole is taken from its band's edge, though by this method it first traps itself in this crystal, by 0.90 eV, which would lower the zero-phonon line by as much. In our tests in GaN, this method's emission peaks were 0.15 to 0.9 eV too low.", "O₂ is taken as no richer than at 1000 K and 1 bar, and all else is at 0 K. With the Fermi level less than 0.06 eV above the valence-band top, or less than 0.73 eV below the conduction-band bottom, its energy is below zero, so it would form until it had pushed the Fermi level back.", "By this method, the last hole at a charge of +2 is bound hardly more deeply, if at all, than one that traps itself in the perfect crystal, which gains 0.90 eV with its self-interaction avoided. So it may belong or pass to the host, and that charge may not be stable. Each charge's spin was chosen at a k-point that splits degenerate levels, and in PBEsol unless another came close there, so a higher one may be the true one. Only its likeliest places were calculated, so a lower one may have been missed. Only the nearest neighbours are listed, so longer bonds may be left out. In such a compound of W, HSE06's gap may be too wide as well as too narrow, and the levels' depths err with it. The edges' error also passes into the formation energies of charged states, and of those with a shallow or localised carrier.", "The remaining notes are on the crystal's structure and ground state.", "The crystal lies 8 meV per atom above another structure of this formula, one from the Materials Project in space group R-3."]}, "run_times": {"this_property": ["Our DFT code, r²SCAN single point (20 atoms, 36 k-points): 11 s on 4 vCPUs (Intel Xeon Platinum 8488C).", "Our DFT code, HSE06 single point with band energies (20 atoms, 24 k-points, bands at 6 k-points): 92 s on 16 vCPUs (Intel Xeon).", "Our DFT code, r²SCAN single point with band energies (20 atoms, 72 k-points, bands at 4 k-points): 17 s on 4 vCPUs (Intel Xeon).", "Our DFT code, r²SCAN DFPT Γ-point phonons, permittivity and Born charges with their ground state (20 atoms, 36 k-points, further k-points of its own for the field's response): 55 s on 16 vCPUs (AMD EPYC).", "pydefect, finite-size charge corrections, 56 runs: 1 to 4 s each on 4 vCPUs, summing to 2.1 min.", "Its runs, timed or not, include those on the perfect crystal, and any on an element, but not those behind its hull of competing phases."]}}